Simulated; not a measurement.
{"formula": "Ag3VO4", "space_group": "C2/c", "property": "elastic stiffness", "method": {"name": "r²SCAN, from the stresses under strains of about 1% with the atoms relaxed, at 0 K", "program": "dft", "known_error": "In our tests of r²SCAN on semiconductors and insulators without moments, the bulk modulus was typically 6% from the measured one (167 crystals), and the shear modulus 4%, mostly too high (57)."}, "notes": ["The constants are the independent ones, in Voigt's notation, with x along a and y in the plane of a and b.", "The first three moduli are a polycrystal's, as Hill's means of Reuss's and Voigt's bounds, and they give the sound speeds and the Debye temperature. The hydrostatic bulk modulus is a single crystal's, in the limit of zero pressure. The minimum conductivity is Cahill's estimate of what vibrations alone would carry in the same solid fully disordered, at high temperature, and isn't the crystal's.", "An elastically stable crystal can still have unstable vibrations.", "The remaining notes are on the crystal's structure and ground state.", "r²SCAN puts Cu's and Ag's filled d levels too high, so such a compound's gap is typically 0.8 to 1.5 eV too narrow, and can close."], "structure": {"cell": {"a": 10.083, "b": 4.986, "c": 10.202, "beta": 115.64}, "sites": [["Ag", "4a", 0, 0, 0], ["Ag", "8f", 0.2378, 0.4528, 0.0945], ["V", "4e", 0, 0.5358, 0.25], ["O", "8f", 0.0931, 0.3329, 0.3979], ["O", "8f", 0.1207, 0.2653, 0.7127]], "relaxed_in": "r²SCAN", "starting_structure": "a measured one from the Crystallography Open Database"}, "values": {"bulk_modulus_GPa": 71.0, "shear_modulus_GPa": 13.3, "young_modulus_GPa": 37.5, "poisson_ratio": 0.41, "elastically_stable": true, "elastic_constants_GPa": {"C11": 63.2, "C12": 58.7, "C13": 64.3, "C22": 99.8, "C23": 85.0, "C33": 136, "C44": 11.5, "C55": 14.6, "C66": 17.8, "C15": -0.4, "C25": -0.4, "C35": 5.7, "C46": 7.5}, "density_g_per_cm3": 6.3, "hydrostatic_bulk_modulus_GPa": 62.5, "bulk_modulus_bounds_GPa": [62.5, 79.5], "shear_modulus_bounds_GPa": [11.7, 14.9], "universal_anisotropy_index": 1.6, "bulk_over_shear_modulus": 5.35, "young_moduli_along_x_y_z_GPa": [25.3, 35.9, 54.3], "linear_compressibilities_along_x_y_z_per_TPa": [14.9, 2.19, -1.1], "longitudinal_sound_speed_km_per_s": 3.75, "transverse_sound_speed_km_per_s": 1.45, "mean_sound_speed_km_per_s": 1.65, "debye_temperature_K": 201, "minimum_lattice_thermal_conductivity_W_per_m_K": 0.62}, "ground_state": {"method": "r²SCAN", "program": "dft", "energy_above_hull_meV_per_atom": 0, "magnetic_order": "none"}, "run_times": {"this_property": ["r²SCAN relaxation in a fixed cell for the elastic constants, 9 runs (16 atoms, 100 k-points): from 16 s to 52 s (both of those: 6 steps) on 16 vCPUs, summing to 3.5 min."]}}